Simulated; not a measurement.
{"formula": "Sr2MnPt3Ga4", "space_group": "P-4m2", "property": "relaxed structure and formation energy", "method": {"name": "r²SCAN", "program": "our DFT code", "known_error": "On magnetic metals in our tests, it missed measured formation enthalpies by 0.08 eV per atom and volumes by 2% on average. Its competing phases and elements may have used any of our builds. Put on one zero, their energies agreed within 0.13 meV per atom in nine of ten, but about one magnetic run in fifty ended in another state."}, "notes": ["A learned potential took the relaxation's first steps, and DFT finished it. No distortion of lower symmetry was looked for, except any that an order of spins or orbitals brings, so the crystal may be unstable against one.", "The values with spin–orbit coupling rest on a further run, with no atom moved and the spins started along c. All the others leave it out. In our tests on six compounds, our DFT code and VASP differed by 0.01 eV per atom on average in the coupling's effect on the formation energy.", "The hull is built from a list of measured and predicted phases of these elements, in the same method. Most of those were relaxed by a learned potential and then loosely by DFT, which in a few left the potential's cell as it was.", "In our tests the cohesive energies of 22 transition metals missed by 0.4 eV per atom on average, and a compound carries its elements' errors in proportion.", "The states at the Fermi level are averaged over about 0.1 eV.", "A label such as Pt1 counts that element's sites, in the structure's order.", "Our list of phases has no other structure of this formula, so none was compared.", "r²SCAN can give a metal moments that are too large, or that the real one lacks, and can choose the wrong order."], "caution": "Some of these results are doubtful; see the notes after them.", "structure": {"cell": {"a": 4.3, "c": 10.756}, "sites": [["Sr", "2g", 0, 0.5, 0.2525], ["Mn", "1a", 0, 0, 0], ["Pt", "1b", 0.5, 0.5, 0], ["Pt", "2g", 0, 0.5, 0.6275], ["Ga", "1c", 0.5, 0.5, 0.5], ["Ga", "1d", 0, 0, 0.5], ["Ga", "2g", 0, 0.5, 0.8661]], "relaxed_in": "r²SCAN", "before_relaxation": {"source": "a calculated one from the Alexandria database", "space_group": "P-4m2", "cell": {"a": 4.349, "c": 10.683}, "sites": [["Sr", "2g", 0, 0.5, 0.249], ["Mn", "1a", 0, 0, 0], ["Pt", "1b", 0.5, 0.5, 0], ["Pt", "2g", 0, 0.5, 0.6293], ["Ga", "1c", 0.5, 0.5, 0.5], ["Ga", "1d", 0, 0, 0.5], ["Ga", "2g", 0, 0.5, 0.8704]]}}, "values": {"formation_energy_eV_per_atom": -0.789, "energy_above_hull_meV_per_atom": 32, "cohesive_energy_eV_per_atom": 4.31, "band_gap_eV": 0.0, "states_at_fermi_level_per_eV_per_atom": 0.51, "unenhanced_sommerfeld_coefficient_mJ_per_K2_per_mol_of_atoms": 1.21, "density_g_per_cm3": 9.14, "volume_Å3_per_atom": 19.88, "magnetic_order": "antiferromagnetic", "kind_of_order_is_decided_in_this_method": true, "net_moment_μB_per_formula_unit": 0.0, "formation_energy_with_spin_orbit_eV_per_atom": -0.772, "band_gap_with_spin_orbit_eV": 0.0, "states_at_fermi_level_with_spin_orbit_per_eV_per_atom": 0.52, "dimensions_of_bonding": 3, "is_polar": false, "nearest_neighbours_Å": {"Pt–Ga": 2.55, "Mn–Ga": 2.59, "Sr–Ga": 3.3}, "neighbours": {"Sr": "8 Ga (4 at 3.30 and 4 at 3.42 Å), 6 Pt (4 at 3.30 and 2 at 3.46 Å) and 2 Mn at 3.46 Å", "Mn": "4 Ga at 2.59 Å, 4 Pt at 3.04 Å and 4 Sr at 3.46 Å [distorted cuboctahedron]", "Pt1": "4 Ga at 2.59 Å, 4 Mn at 3.04 Å and 4 Sr at 3.46 Å [distorted cuboctahedron]", "Pt2": "5 Ga (4 at 2.55 and 1 at 2.57 Å) and 4 Sr at 3.30 Å", "Ga1 and Ga2": "4 Pt at 2.55 Å, 4 Ga at 3.04 Å and 4 Sr at 3.42 Å [distorted cuboctahedron]", "Ga3": "3 Pt (1 at 2.57 and 2 at 2.59 Å), 2 Mn at 2.59 Å and 4 Sr at 3.30 Å"}, "lowest_mixture_of_other_formulas": [{"formula": "SrPtGa2", "space_group": "Cmcm", "share_of_atoms": 0.533, "formation_energy_eV_per_atom": -0.835, "structure_is_by_analogy": true}, {"formula": "SrPt2Ga2", "space_group": "P4/nmm", "share_of_atoms": 0.333, "formation_energy_eV_per_atom": -0.935, "structure_is_from": "Alexandria"}, {"formula": "Mn3Pt", "space_group": "I4/mmm", "share_of_atoms": 0.133, "formation_energy_eV_per_atom": -0.479, "structure_is_by_analogy": true}], "energy_above_that_mixture_meV_per_atom": 32}, "notes_on_the_results": {"notes": ["The formation energy is relative to fcc Sr (ferromagnetic in r²SCAN, unlike the real metal; the moments lower that metal by about 8 meV per Sr atom), antiferromagnetic δ-Mn (lower in r²SCAN than its usual form), fcc Pt and α-Ga.", "In its magnetic order, a distortion shifts atoms by up to 0.01 Å, which is averaged out in the structure that is given."]}, "run_times": {"relaxation_and_ground_state": ["The learned potential PET-OMat, first guess at the structure, which DFT may not use (10 atoms): 11 s on 4 vCPUs (AMD EPYC).", "Our DFT code, r²SCAN single point, 3 runs (10 atoms, spin-polarised): from 22 s (64 k-points) to 54 s (432 k-points) on 4 vCPUs (AMD EPYC), summing to 1.8 min.", "Our DFT code, r²SCAN single point, 7 runs (20 atoms, spin-polarised): from 21 s (128 k-points, light settings) to 66 s (240 k-points) on 16 vCPUs (AMD EPYC), summing to 3.8 min.", "Our DFT code, r²SCAN relaxation, 2 runs (spin-polarised, 5 steps): 15 s (10 atoms, 196 k-points) and 70 s (20 atoms, 112 k-points) on 16 vCPUs (AMD EPYC).", "Our DFT code, r²SCAN single point with band energies (20 atoms, 240 k-points, bands at 104 k-points, spin-polarised): 2.0 min on 16 vCPUs (AMD EPYC).", "Our DFT code, r²SCAN single point with density of states (20 atoms, 60 k-points, 480-point k-mesh for the density of states, spin-polarised): 74 s on 16 vCPUs (AMD EPYC).", "Our DFT code, r²SCAN+SOC single point with density of states (20 atoms, 60 k-points, 480-point k-mesh for the density of states): 2.6 min on 16 vCPUs (AMD EPYC).", "Together these used 3.1 vCPU-hours."]}}